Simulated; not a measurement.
{"formula": "TaVO5", "space_group": "P2_1/c", "property": "surface energy and band edges", "of": {"face": "(1 1 -2)", "termination": "2 O, with half a plane of O at 0.70 Å and 2 V at 1.63 Å beneath it as cut"}, "method": {"name": "r²SCAN on a slab, with HSE06 for the band edges that are marked so", "program": "dft", "known_error": "In our tests on ten faces, ionisation energies were on average 0.4 eV off in HSE06 and 0.8 in r²SCAN, and up to 1.1 and 1.7 too low (MgO), and seven faces' affinities 0.3 and 0.4 eV off on average, and up to 0.9 and 1.2; the surface energy is untested."}, "notes": ["The band edges are the crystal's own, and leave out the face's states in the gap.", "The cut isn't flat, but goes round some atoms.", "The cut breaks 5.7 Ta–O (1.91 to 2.05 Å) bonds per nm², for the two new faces together.", "The slab is bare and stoichiometric. A learned potential (PET-OMat) chose its cut and starting positions, from which r²SCAN relaxed it, with its middle held. A reconstruction may have been missed.", "The values leave out spin–orbit coupling.", "The remaining notes are on the crystal's structure and ground state.", "In our tests on thirteen oxides of pentavalent V, the gap in r²SCAN was from 13% narrower than the measured one to 30% wider, and more often wider."], "structure": {"cell": {"a": 13.778, "b": 5.53, "c": 13.901, "beta": 120.34}, "sites": [["Ta", "4e", 0.0587, 0.2472, 0.3578], ["Ta", "4e", 0.4413, 0.7486, 0.7991], ["V", "4e", 0.1544, 0.7406, 0.562], ["V", "4e", 0.3457, 0.2424, 0.9076], ["O", "4e", 0.0054, 0.5197, 0.2604], ["O", "4e", 0.0768, 0.7452, 0.1268], ["O", "4e", 0.1194, 0.5251, 0.9724], ["O", "4e", 0.128, 0.0237, 0.9925], ["O", "4e", 0.2045, 0.248, 0.3654], ["O", "4e", 0.2953, 0.7425, 0.1611], ["O", "4e", 0.3749, 0.522, 0.3669], ["O", "4e", 0.378, 0.0234, 0.3509], ["O", "4e", 0.423, 0.2371, 0.5499], ["O", "4e", 0.4971, 0.0192, 0.757]], "relaxed_in": "r²SCAN", "starting_structure": "a calculated one from the Materials Project", "slab": {"atoms": 280, "thickness_A": 21.6, "surface_cell": {"a": 14.85, "b": 14.84, "gamma": 73.5}}}, "values": {"surface_energy_J_per_m2": 0.74, "ionisation_energy_eV": 9.48, "electron_affinity_eV": 6.86, "ionisation_energy_hse06_eV": 10.25, "electron_affinity_hse06_eV": 6.63, "gap_at_face_eV": 1.48, "filled_surface_states_above_valence_top_eV": 1.14, "tensile_surface_stress_averaged_over_directions_N_per_m": 0.8, "outer_atoms_move_out_from_slab_middle_A": {"O": {"least": 0.01, "greatest": 0.16}}}, "ground_state": {"method": "r²SCAN", "program": "dft", "energy_above_hull_meV_per_atom": 0, "magnetic_order": "none"}, "run_times": {"this_property": ["The learned potential PET-OMat, first guess at the structure, which DFT may not use (56 atoms): 17 s on 4 vCPUs (AMD EPYC).", "The learned potential PET-OMat, screening and relaxations of candidate slabs, 4 runs: from 4.0 min (at most 128 atoms, 1 face) to 19 min (at most 200 atoms, 8 faces) on 16 vCPUs (AMD EPYC), summing to 47 min.", "r²SCAN relaxation in a fixed cell, 7 runs (cell with vacuum): from 36 s (56 atoms, 6 k-points, 5 steps) to 10 min (280 atoms, 4 k-points, 10 steps) on 16 vCPUs (AMD EPYC), summing to 22 min.", "r²SCAN single point, 13 runs: from 17 s (56 atoms, 16 k-points) to 4.1 min (280 atoms, 4 k-points, cell with vacuum) on 16 vCPUs, summing to 14 min.", "r²SCAN single point (56 atoms, 3 k-points, cell with vacuum): 31 s on 4 vCPUs (AMD EPYC).", "r²SCAN single point with band energies, 4 runs: from 12 s (56 atoms, 12 k-points, bands at 1 k-point) to 10 min (280 atoms, 4 k-points, bands at 14 k-points, cell with vacuum) on 16 vCPUs (AMD EPYC), summing to 16 min.", "HSE06 single point (56 atoms, 8 k-points): 32 s on 32 vCPUs (AMD EPYC).", "HSE06 single point, 3 runs (cell with vacuum): from 90 s (56 atoms, 3 k-points) to 3.2 min (168 atoms, 1 k-point) on 16 vCPUs (AMD EPYC), summing to 6.6 min.", "Together these used 28 vCPU-hours.", "These runs were for 4 cuts of its faces together."]}}